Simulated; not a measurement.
{"formula": "Ba2LaMg", "space_group": "P4mm", "property": "optical response and colour of a metal", "method": {"name": "r²SCAN", "program": "dft", "known_error": "In our tests on 21 metals, its reflectance near 633 nm missed the measured one by 4 percentage points in the median, but by 19 to 28 in copper, TiN and AuAl₂, and in an earlier test by 38 in VN."}, "notes": ["The spectrum is that of independent particles, without local fields or spin–orbit coupling. The free electrons' damping isn't calculated, but taken as 0.1 eV. The transitions between bands are smeared by 0.1 eV, and their lifetimes, which would smooth peaks and dips, are left out.", "A reflectance is a flat surface's at normal incidence, and the colour is that of its mirror reflection in daylight. They and ε are means over polarisations. The film is free-standing and has that mean ε, and the sunlight is AM1.5G. The sphere is far smaller than the wavelength, and a value for a range is a mean over photon energy.", "These are the figures of the magnetic order that is given, and can change much with that order. The plasma energy and colour can be far off if the moments are false. r²SCAN misplaces the f levels of La, so the transitions from or to them are unreliable.", "The lowest plasmon is taken as the first energy at which ε₁ rises through zero with an ε₂ under 2, or under 5 if that zero is sharp. The strongest peak of energy loss can lie far higher. Over 8 eV ε₁ often grazes zero, so the plasmon can be many eV wide, and another zero could have counted. Its energy hasn't been tested against measurement.", "The remaining notes are on the crystal's structure and ground state.", "r²SCAN can give a metal moments that are too large, or that the real one lacks, and can choose the wrong order."], "values": {"unscreened_plasma_energy_of_free_electrons_eV": 1.74, "least_unscreened_plasma_energy_over_polarisations_eV": 0.99, "polarisation_of_plasmon_and_onset": "across c", "lowest_plasmon_eV": 8.33, "interband_onset_eV": null, "reflectance_percent": {"450 nm": 53, "550 nm": 56, "633 nm": 56, "650 nm": 57}, "permittivity_at_633_nm": {"ε1": -5.1, "ε2": 12}, "interband_ε2": {"0.5 eV": 49, "0.75 eV": 45, "1 eV": 33, "1.25 eV": 23, "1.5 eV": 20, "2 eV": 12, "3 eV": 5.1, "5 eV": 2.5}, "plasmonic_quality_−ε1/ε2_at_633_nm": 0.42, "colour_CIELAB": {"L*": 80, "a*": -2, "b*": 3, "C*": 3}, "sunlight_absorbed_by_an_opaque_piece_percent": 42, "daylight_through_a_10_nm_film_percent": 38, "width_of_hyperbolic_range_eV": 0.0, "absorption_of_a_small_sphere_in_water_um2_per_um3": {"400 to 700 nm": 35, "700 to 1350 nm": 6.6}, "mean_interband_ε2_from_800_to_2500_nm": 34}, "structure": {"cell": {"a": 4.231, "c": 10.525}, "sites": [["Ba", "1a", 0, 0, 0], ["Ba", "1b", 0.5, 0.5, 0.355], ["La", "1a", 0, 0, 0.621], ["Mg", "1b", 0.5, 0.5, 0.7789]], "relaxed_in": "r²SCAN", "starting_structure": "a calculated one from the Alexandria database"}, "ground_state": {"method": "r²SCAN", "program": "dft", "energy_above_hull_meV_per_atom": 71, "magnetic_order": "ferromagnetic"}, "notes_on_the_results": {"notes": ["The free electrons' plasma energy is 1.74 eV (2.0 across c and 1.0 along c). The plasmon is given for light polarised across c, where the crystal conducts best. That polarisation's ε₁ first rises through zero at 0.28 eV, but with an ε₂ of 55 that is too damped to count as a plasmon. The lowest zero that is sharp, or has little loss, is the plasmon at 8.33 eV.", "Up to 8 eV, the mean ε₂ of the transitions between bands has a local peak of 51 at 0.6 eV. For light polarised across c, the ε₂ of the transitions between bands is already over 1 at 0.3 eV, the lowest energy that is looked at, so no onset is given. A clear window, in which it stays under 1 just above the plasmon, is looked for only where the plasmon lies under 5 eV.", "At 633 nm, depending on the polarisation, it reflects 58% across c and 53% along c, a contrast of 5 points.", "The absorption of a small sphere of it in water has no strong, clear peak between 0.5 and 5 eV, but rises to 119 μm² per μm³ by 5 eV. The sphere's plasmon needs ε₁ near −3.5 and a small ε₂.", "From 0.78 eV to 1.44 eV, ε₁ is negative for one polarisation and positive for another. But to count as hyperbolic it has to be larger in size than ε₂ in both, and no such range is 0.05 eV wide. Within that stretch it comes nearest at 0.94 eV, where ε is −7.9 + 40i across c and 6.4 + 33i along c."]}, "run_times": {"this_property": ["r²SCAN single point with independent-particle optics (4 atoms, 1,152 k-points, 94 bands, k·p interpolation between the k-points, spin-polarised): 9.4 min on 4 vCPUs (Intel Xeon)."]}}